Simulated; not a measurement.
{"formula": "NaTlSnF6", "space_group": "P312", "property": "electric field gradients and quadrupole couplings", "method": {"name": "r²SCAN", "program": "dft", "known_error": "In our tests on 74 crystals, 83 quadrupole couplings of various elements lay typically 10% from the measured ones, and within 25% four times in five, though small ones can be far off."}, "notes": ["The gradients are for atoms at rest. Vzz is the tensor's principal value of largest size. A coupling is the size of eQVzz/h, for the isotope's tabulated quadrupole moment Q (Stone, IAEA, INDC(NDS)-0833, 2021).", "Spin–orbit coupling is left out, which can move the gradients at and beside Tl and Sn. In our tests it moved some heavy elements' by next to nothing, and Bi's in Bi₂Se₃ by over half.", "We haven't compared a gradient at Tl with measurement, so the known error doesn't cover it.", "The remaining notes are on the crystal's structure and ground state.", "Without spin–orbit coupling, the gap in r²SCAN of a halide of Tl or Pb is typically about 10% too narrow."], "structure": {"cell": {"a": 5.799, "c": 5.713}, "sites": [["Na", "1a", 0, 0, 0], ["Tl", "1d", "1/3", "2/3", 0.5], ["Sn", "1e", "2/3", "1/3", 0], ["F", "6l", 0.3745, 0.0621, 0.8054]], "relaxed_in": "r²SCAN", "starting_structure": "a calculated one from the Alexandria database"}, "values": {"sites": {"Na": {"Vzz_1e21_V_per_m2": 0.57, "asymmetry": 0.0, "Vzz_axis": "along c", "isotope": "23Na", "quadrupole_coupling_size_MHz": 1.43, "highest_NQR_line_MHz": 0.715}, "Tl": {"Vzz_1e21_V_per_m2": -2.77, "asymmetry": 0.0}, "Sn": {"Vzz_1e21_V_per_m2": 1.95, "asymmetry": 0.0}, "F": {"Vzz_1e21_V_per_m2": 10.8, "asymmetry": 0.12}}}, "ground_state": {"method": "r²SCAN", "program": "dft", "energy_above_hull_meV_per_atom": 23, "magnetic_order": "none"}, "run_times": {"this_property": ["r²SCAN single point with electric field gradients (9 atoms, 7×7×7 k-mesh): 17 s on 4 vCPUs (Intel Xeon)."]}}